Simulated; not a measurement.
{"formula": "C11H10Cu2I2N2S", "space_group": "P-1", "property": "point defect", "of": {"defect": "I vacancy", "site": ["I", "2i", 0.3974, 0.2275, 0.563]}, "method": {"name": "DD-RSH-CAM supercell at one k-point, with the atoms held where r²SCAN+rVV10 left them after a search in PBEsol, and corrected for its size", "program": "VASP 6.6.1, with our DFT code for the band gap and the permittivities, and pydefect 0.10.1 for the correction", "known_error": "Seven anion vacancies' levels were 0.2 eV from measured ones on average."}, "notes": ["Charges from +3 to −1 were calculated, in a supercell of 112 atoms whose images lie 9.2 Å apart. There, at one mean-value k-point, away from Γ, VASP relaxed twelve defect structures with PBEsol, and then, with r²SCAN+rVV10, the best at each charge that the defect held. A relaxation stops, often at its first step in the second functional, once it is predicted to gain under 4 meV more in the first or 8 meV in the second, and that gain is counted. One that runs out of steps may have up to 50 meV left. The size correction (after Kumagai and Oba) uses a static permittivity of 3.7 to 5.1 by axis. Of two sites it is on the one that is lowest at a charge of +1, by 0.13 eV in PBEsol. Its other charges were started only there, and on another site its levels may differ.", "The remaining notes are on the crystal's structure and ground state.", "r²SCAN binds monovalent Cu in halides too weakly against divalent Cu and the metal, by 0.3 to 0.5 eV for each Cu atom in our tests against measurement. So it makes the real CuCl, CuBr and CuI unstable, and halides with less Cu too stable.", "r²SCAN+rVV10 puts Cu's and Ag's filled d levels too high, so such a compound's gap is typically 0.6 to 1.1 eV too narrow, and can close."], "caution": "Some of these results are doubtful; see the notes after them.", "values": {"host_band_gap_eV": 4.33, "stable_charges": [1, 0], "transition_levels": [{"charges": "+1/0", "above_valence_band_eV": 3.31, "below_conduction_band_eV": 1.02}]}, "structure": {"cell": {"a": 7.62, "b": 8.358, "c": 11.757, "alpha": 93.45, "beta": 91.34, "gamma": 109.84}, "sites": [["N", "2i", 0.1274, 0.4238, 0.3769], ["N", "2i", 0.2003, 0.22, 0.1219], ["H", "2i", 0.0173, 0.297, 0.0259], ["H", "2i", 0.0209, 0.1927, 0.4487], ["H", "2i", 0.0929, 0.888, 0.2863], ["H", "2i", 0.1167, 0.3822, 0.7706], ["H", "2i", 0.2057, 0.6509, 0.2997], ["H", "2i", 0.2273, 0.1561, 0.7989], ["H", "2i", 0.2631, 0.9471, 0.9321], ["H", "2i", 0.3068, 0.856, 0.6078], ["H", "2i", 0.4131, 0.0735, 0.3179], ["H", "2i", 0.4937, 0.0875, 0.1757], ["Cu", "2i", 0.3916, 0.4476, 0.4122], ["Cu", "2i", 0.4302, 0.4095, 0.0804], ["C", "2i", 0.0155, 0.715, 0.5991], ["C", "2i", 0.0283, 0.2005, 0.0805], ["C", "2i", 0.0704, 0.9719, 0.2251], ["C", "2i", 0.0872, 0.541, 0.3181], ["C", "2i", 0.092, 0.4769, 0.7199], ["C", "2i", 0.1064, 0.0512, 0.8212], ["C", "2i", 0.1275, 0.9344, 0.8945], ["C", "2i", 0.1994, 0.7423, 0.6319], ["C", "2i", 0.2212, 0.1073, 0.1936], ["C", "2i", 0.239, 0.6212, 0.6943], ["C", "2i", 0.4156, 0.1348, 0.2383], ["S", "2i", 0.4671, 0.6352, 0.7374], ["I", "2i", 0.3738, 0.6939, 0.0658], ["I", "2i", 0.3974, 0.2275, 0.563]], "relaxed_in": "r²SCAN+rVV10", "starting_structure": "a measured one from the Crystallography Open Database"}, "ground_state": {"method": "r²SCAN+rVV10", "program": "our DFT code", "energy_above_hull_meV_per_atom": 224, "magnetic_order": "none"}, "notes_on_the_results": {"notes": ["VASP then ran DD-RSH-CAM on three of the defect's structures and on the perfect cell, with the atoms held. Those are the states that were stable in r²SCAN or might become so, and the hybrid hasn't tested any other charge. The valence-band top is the perfect cell's highest level, moved by r²SCAN's step from its k-point to the true top, and the gap of 4.3 eV is DD-RSH-CAM's by our DFT code. These values leave out spin–orbit coupling, which narrows the ground state's gap by 0.04 eV. DD-RSH-CAM's share of exact exchange falls from 100% at short range to 26% at long range, which is the inverse of the crystal's electronic permittivity, and is half way between at 0.4 Å. In our tests DD-RSH-CAM gives Cu₂O its measured gap, but makes those of CuCl, CuBr and CuI 0.5 to 0.8 eV too wide.", "As the Fermi level rises through the gap, the defect's charge goes from +1 to 0. (+1/0) lies 3.31 eV above the valence-band top and 1.02 eV below the conduction-band bottom. No negative state was found to be stable in the gap (though the crossing (0/−1) lies only 0.04 eV inside the conduction band).", "Counting from the valence-band top, the study from r²SCAN+rVV10's energies, in HSE06's gap of 2.8 eV, has (+1/0) at 1.96 eV. That puts (+1/0) 0.82 eV below HSE06's conduction-band bottom. Not all of that study's levels are settled.", "At a charge of +1, its 2 nearest Cu (at first 2.64 Å away) move about 0.55 Å outwards, and its 5 nearest H (at first 3.03 to 3.21 Å away) move by under 0.05 Å on average. At a charge of 0, with one unpaired electron and 40% of the atoms' spin on two Cu, its 2 nearest Cu (at first 2.64 Å away) move about 0.05 Å outwards, and its 5 nearest H (at first 3.03 to 3.21 Å away) move by up to 0.3 Å outwards and 0.2 Å inwards."]}, "run_times": {"this_property": ["Our DFT code, r²SCAN DFPT permittivity and Born charges with their ground state (56 atoms, 24 k-points, further k-points of its own for the field's response): 7.6 min on 16 vCPUs (Intel Xeon).", "Our DFT code, RPA@r²SCAN dielectric matrix at one q-point with its ground state (56 atoms, 1 k-point, 2,930 empty bands, 100 eV screening cutoff): 3.3 min on 16 vCPUs (Intel Xeon).", "Our DFT code, DD-RSH-CAM single point (56 atoms, 18 k-points): 7.1 min on 32 vCPUs (Intel Xeon).", "Our DFT code, DD-RSH-CAM's screened stand-in single point with band energies (56 atoms, 18 k-points, bands at 3 k-points): 12 min on 32 vCPUs (Intel Xeon).", "Our DFT code, r²SCAN single point, 2 runs (56 atoms): 11 s (18 k-points) and 24 s (60 k-points) on 16 vCPUs (AMD EPYC).", "Our DFT code, r²SCAN single point with band energies, 3 runs (56 atoms): from 30 s (18 k-points, bands at 64 k-points) to 48 s (32 k-points, bands at 4 k-points) on 16 vCPUs, summing to 1.8 min.", "Our DFT code, HSE06 single point with band energies (56 atoms, 18 k-points, bands at 3 k-points): 7.6 min on 32 vCPUs (Intel Xeon).", "Our DFT code, r²SCAN DFPT Γ-point phonons, permittivity and Born charges with their ground state (56 atoms, 24 k-points, further k-points of its own for the field's response): 13 min on 16 vCPUs (Intel Xeon).", "pydefect, finite-size charge corrections, 13 runs: 2 to 3 s each on 4 vCPUs, summing to 32 s.", "Its runs, timed or not, include those on the perfect crystal, and the semilocal search for the defect's structures."]}}